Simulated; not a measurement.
{"formula": "BaYCl5", "space_group": "C2/c", "property": "electric field gradients and quadrupole couplings", "method": {"name": "r²SCAN+rVV10", "program": "dft", "known_error": "In our tests on 74 crystals, 83 quadrupole couplings of various elements lay typically 10% from the measured ones, and within 25% four times in five, though small ones can be far off."}, "notes": ["The gradients are for atoms at rest. Vzz is the tensor's principal value of largest size. A coupling is the size of eQVzz/h, for the isotope's tabulated quadrupole moment Q (Stone, IAEA, INDC(NDS)-0833, 2021). A site's number counts its element's sites in the structure's order.", "The remaining notes are on the crystal's structure and ground state.", "The gap of a halide in r²SCAN+rVV10 is typically 25 to 35% too narrow, by our tests."], "caution": "Some of these results are doubtful; see the notes after them.", "structure": {"cell": {"a": 11.099, "b": 7.59, "c": 10.611, "beta": 111.57}, "sites": [["Ba", "4e", 0, 0.4842, 0.25], ["Y", "4a", 0, 0, 0], ["Cl", "4e", 0, 0.0609, 0.25], ["Cl", "8f", 0.1045, 0.3144, 1.022], ["Cl", "8f", 0.2169, 0.1559, 0.6313]], "relaxed_in": "r²SCAN+rVV10", "starting_structure": "a calculated one from the Materials Project"}, "values": {"sites": {"Ba": {"Vzz_1e21_V_per_m2": -6.69, "asymmetry": 0.74, "isotope": "137Ba", "quadrupole_coupling_size_MHz": 38.2, "highest_NQR_line_MHz": 20.8}, "Y": {"Vzz_1e21_V_per_m2": 8.58, "asymmetry": 0.66}, "Cl1": {"Vzz_1e21_V_per_m2": 7.16, "asymmetry": 1.0, "isotope": "35Cl", "quadrupole_coupling_size_MHz": 14.1, "highest_NQR_line_MHz": 8.16}, "Cl2": {"Vzz_1e21_V_per_m2": -3.94, "asymmetry": 0.39, "Vzz_axis": "at 81° to its shortest bond (to Y)", "isotope": "35Cl", "quadrupole_coupling_size_MHz": 7.79, "highest_NQR_line_MHz": 3.99}, "Cl3": {"Vzz_1e21_V_per_m2": 3.92, "asymmetry": 1.0, "isotope": "35Cl", "quadrupole_coupling_size_MHz": 7.75, "highest_NQR_line_MHz": 4.47}}}, "ground_state": {"method": "r²SCAN+rVV10", "program": "dft", "energy_above_hull_meV_per_atom": 97, "magnetic_order": "none"}, "notes_on_the_results": {"notes": ["By Löwdin's projections, Cl1's p orbital along the axis of Vzz holds 1.75 electrons, and the two across it 1.86 each on average; Cl2's p orbital along the axis of Vzz holds 1.87 electrons, and the two across it 1.80 each on average; Cl3's p orbital along the axis of Vzz holds 1.78 electrons, and the two across it 1.86 each on average. These counts move charge from anions to cations, so they compare only between sites with like neighbours, and to about 0.03 electron. In our tests an imbalance of under 0.2 electron followed the gradient poorly.", "Where the asymmetry is near 1, Vzz's sign and axis say little.", "The remaining notes are on the crystal's structure and ground state.", "The crystal's relaxation moved far from the starting structure.", "The crystal lies 97 meV per atom above another structure of this formula, one from the Materials Project in space group C2/c too but with its atoms arranged differently."]}, "run_times": {"this_property": ["r²SCAN+rVV10 single point with electric field gradients (14 atoms, 96 k-points): 10 s on 16 vCPUs (Intel Xeon).", "r²SCAN+rVV10 single point (14 atoms, 96 k-points): 16 s on 16 vCPUs (Intel Xeon).", "Together these used 6.9 vCPU-minutes."]}}